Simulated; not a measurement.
{"formula": "CuSbSe2", "space_group": "Pnma", "property": "band gap", "method": {"name": "HSE06, without phonons or spin–orbit coupling, but for the values that name the coupling", "program": "dft", "known_error": "In our tests on 80 compounds of Cu or Ag, HSE06 missed the measured gap by 0.35 eV on average, and was usually too narrow."}, "notes": ["HSE06's band edges were sought on its k-mesh, at points where the ground state's bands lie at or near their edges, and where its own levels pointed to a narrower gap. So a place that symmetry doesn't fix is usually taken from those bands, and is only rough.", "The change that spin–orbit coupling makes to the gap is from HSE06 made self-consistent with it.", "Coordinates of k are in the reciprocal axes of the conventional cell."], "structure": {"cell": {"a": 6.347, "b": 3.969, "c": 14.923}, "sites": [["Cu", "4c", 0.2462, 0.25, 0.1716], ["Sb", "4c", 0.2749, 0.25, 0.9404], ["Se", "4c", 0.1213, 0.25, 0.3236], ["Se", "4c", 0.3756, 0.25, 0.5972]], "relaxed_in": "r²SCAN+rVV10", "starting_structure": "a calculated one from the Materials Project"}, "values": {"band_gap_eV": 1.21, "gap_type": "indirect", "valence_top_at": "zone-boundary point k = (0, 0, 0.5)", "conduction_bottom_at": "near k = (0.5, 0.45, 0.5)", "least_direct_gap_eV": 1.3, "least_direct_gap_at": "near k = (0.14, 0, 0)", "band_gap_with_spin_orbit_eV": 1.16, "least_direct_gap_with_spin_orbit_eV": 1.21}, "measured": ["Measured: band gap 1.09 eV.", "Measured: band gap 1.09 eV (approximate value)."], "ground_state": {"method": "r²SCAN+rVV10", "program": "dft", "energy_above_hull_meV_per_atom": 0, "band_gap_eV": 0.71, "band_gap_with_spin_orbit_eV": 0.67, "magnetic_order": "none"}, "run_times": {"this_property": ["HSE06 single point with band energies (16 atoms, 64 k-points, bands at 3 k-points): 58 s on 32 vCPUs (AMD EPYC).", "HSE06 single point with band energies (16 atoms, 18 k-points, bands at 3 k-points): 37 s on 16 vCPUs (AMD EPYC).", "HSE06+SOC single point with band energies (16 atoms, 18 k-points, bands at 3 k-points): 5.3 min on 16 vCPUs (AMD EPYC).", "Together these used 2.1 vCPU-hours."]}}